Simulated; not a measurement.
{"formula": "Au8InSi2", "space_group": "C2/m", "property": "optical response and colour of a metal", "method": {"name": "r²SCAN", "program": "dft", "known_error": "In our tests on 21 metals, its reflectance near 633 nm missed the measured one by 4 percentage points in the median, but by 19 to 28 in copper, TiN and AuAl₂, and in an earlier test by 38 in VN."}, "notes": ["The spectrum is that of independent particles, without local fields or spin–orbit coupling. The free electrons' damping isn't calculated, but taken as 0.1 eV. The transitions between bands are smeared by 0.1 eV, and their lifetimes, which would smooth peaks and dips, are left out.", "A reflectance is a flat surface's at normal incidence, and the colour is that of its mirror reflection in daylight. They and ε are means over polarisations. The film is free-standing and has that mean ε, and the sunlight is AM1.5G. The sphere is far smaller than the wavelength, and a value for a range is a mean over photon energy.", "r²SCAN puts the filled d bands of Au too high, so any transitions from them begin too low, in a true metal by some tenths of an eV.", "The lowest plasmon is taken as the first energy at which ε₁ rises through zero with an ε₂ under 2, or under 5 if that zero is sharp."], "values": {"unscreened_plasma_energy_of_free_electrons_eV": 5.07, "least_unscreened_plasma_energy_over_polarisations_eV": 4.8, "polarisation_of_plasmon_and_onset": "in the direction in which the crystal conducts best", "lowest_plasmon_eV": null, "interband_onset_eV": null, "reflectance_percent": {"450 nm": 63, "550 nm": 68, "633 nm": 68, "650 nm": 69}, "permittivity_at_633_nm": {"ε1": -13, "ε2": 22}, "interband_ε2": {"0.5 eV": 80, "0.75 eV": 70, "1 eV": 57, "1.25 eV": 41, "1.5 eV": 31, "2 eV": 21, "3 eV": 9.9, "5 eV": 5.2}, "plasmonic_quality_−ε1/ε2_at_633_nm": 0.58, "colour_CIELAB": {"L*": 86, "a*": -1, "b*": 4, "C*": 4}, "sunlight_absorbed_by_an_opaque_piece_percent": 30, "daylight_through_a_10_nm_film_percent": 22, "width_of_hyperbolic_range_eV": 0.0, "absorption_of_a_small_sphere_in_water_um2_per_um3": {"400 to 700 nm": 16, "700 to 1350 nm": 3.4}, "mean_interband_ε2_from_800_to_2500_nm": 55}, "structure": {"cell": {"a": 7.832, "b": 10.749, "c": 4.84, "beta": 94.77}, "sites": [["Au", "4g", 0, 0.2635, 0], ["Au", "4i", 0.3718, 0, 0.1946], ["Au", "8j", 0.1967, 0.1316, 0.6209], ["In", "2a", 0, 0, 0], ["Si", "4h", 0, 0.3202, 0.5]], "relaxed_in": "r²SCAN", "starting_structure": "a calculated one from the Alexandria database"}, "ground_state": {"method": "r²SCAN", "program": "dft", "energy_above_hull_meV_per_atom": 52, "magnetic_order": "none"}, "notes_on_the_results": {"notes": ["The free electrons' plasma energy is 5.07 eV (5.5 along b, 4.9 at 22° from a and 4.8 at 27° from c). The plasmon is given for light polarised in the direction in which the crystal conducts best. That polarisation's ε₁ first rises through zero at 10.83 eV, but with an ε₂ of 2.4 that is too damped to count as a plasmon. With such a loss a zero counts only if its width is under a fifth of its energy, and this one's width is more than that energy. That polarisation has no plasmon up to 21 eV.", "For light polarised in the direction in which the crystal conducts best, the ε₂ of the transitions between bands is already over 1 at 0.3 eV, the lowest energy that is looked at, so no onset is given.", "At 633 nm, depending on the polarisation, the reflectance runs from 65 to 73%, a contrast of 9 points by the unrounded values.", "The absorption of a small sphere of it in water has no strong, clear peak between 0.5 and 5 eV, but rises to 86 μm² per μm³ by 5 eV. The sphere's plasmon needs ε₁ near −3.5 and a small ε₂."]}, "run_times": {"this_property": ["r²SCAN single point with independent-particle optics (11 atoms, 324 k-points, 148 bands, k·p interpolation between the k-points): 61 s on 16 vCPUs (AMD EPYC)."]}}